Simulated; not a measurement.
{"material": "amorphous Sn₇₅Zn₁₅In₁₀ oxide", "family": "amorphous oxide semiconductors", "design": {"base": "Sn", "second": "Zn", "second_percent": 15, "third": "In", "third_percent": 10, "fourth": null, "fourth_percent": 0}, "nominal_atomic_percent": {"In": 3.57, "O": 64.29, "Sn": 26.79, "Zn": 5.36}, "method": "One cell of this glass, which learned potentials quenched from the melt and DFT then relaxed. One cell's values scatter about the glass's. Springs kept the hot anions from pairing. So fast a quench leaves more disorder than a real glass has, and the composition may really crystallise or unmix. VASP then calculated the cells in r²SCAN+rVV10 at one k-point, without spin. A cell counts as relaxed if no force is over 0.15 eV/Å. A learned potential proposes how the ions follow a strain or a field, and directions in which it slides are pinned. That can leave one cell's modulus a fifth too high. The moduli are Voigt's averages, an upper bound. Neighbours are counted within 1.32 times the cation's usual distance to its three nearest anions, and their means are over the cations. The mean bond length averages each kind of bond's median. The formation energy is from the elements' crystals and molecules, whose runs had their own cutoff and k-meshes, with no correction. The electrons' responses are plain r²SCAN's. ε∞ is from our DFT code, by perturbation theory on a 3×3×3 mesh, with the cells as VASP had relaxed them. The ions' part of κ is VASP's, with Born charges from a finite field at one k-point. The spectrum is VASP's, of independent electrons on a 3×3×3 mesh, with the empty bands raised by HSE06's shift. Tauc's line is fitted where α is 30,000 to 200,000 per cm, and no gap is given where it ends well below the cells' lowest transitions. The index is at 633 nm, from our DFT code's ε∞, with that spectrum's dispersion.", "check_against_measurements": {"summary": "Against measurements on dense films and bulk glasses of oxides and oxynitrides, this method's mean error, and its root-mean-square error in a change, were: density 1% low and 5% (45 cases); Young's modulus 18% low and 21% (29 cases); index 1% high and 3% (34 cases); dielectric constant κ 3% low and 37% (76 cases); Tauc gap 13% low and 23% (31 cases, and 1 with no value). Over amorphous materials of all sorts, they were 1% high and 2% for 50 bond lengths, and 1% high and 13% for 53 coordination numbers. No formation energy or thermal conductivity was compared. Those cases had ε∞ from VASP's finite field at one k-point, so the index and κ with our DFT code's ε∞ haven't been compared with measurements.", "properties": {"density": {"bar": "met", "least_change_taken_as_resolved": "12%"}, "Young's modulus": {"bar": "missed, with an error in a change of 21% (23% among films), against a bar of 11% and 64% for predicting no change", "least_change_taken_as_resolved": "26%"}, "refractive index": {"bar": "missed, with an error in a change of 4.1% among films, against a bar of 3.5% and 19% for predicting no change", "least_change_taken_as_resolved": "7%"}, "dielectric constant κ": {"bar": "missed, with an error in a change of 37% (45% among films), against a bar of 15% and 90% for predicting no change", "least_change_taken_as_resolved": "57%"}, "mean bond length": {"bar": "missed, with an error in a change of 2.7% among films, against a bar of 2% and 22% for predicting no change", "least_change_taken_as_resolved": "4%"}, "mean coordination number": {"bar": "missed, with an error in a change of 13% (15% among films), against a bar of 10% and 69% for predicting no change", "least_change_taken_as_resolved": "17%"}}}, "atoms_in_the_cell": {"In": 2, "O": 63, "Sn": 27, "Zn": 6}, "density_g_per_cm3": 6.474, "youngs_modulus_gpa": 114.361, "mean_coordination": 5.629, "mean_bond_length_angstrom": 2.064, "formation_energy_ev_per_atom": -1.712, "static_dielectric_constant": 14.891, "refractive_index": 2.135, "bulk_modulus_gpa": 117.216, "shear_modulus_gpa": 42.755, "electronic_dielectric_constant": 4.32, "hse06_gap_between_levels_at_gamma_ev": 2.195, "failures": [], "structure_from_the_learned_potential": {"cubic_cell_side_angstrom": 10.75, "positions_angstrom": {"In": [[4.269, 4.744, 0.635], [5.951, 0.872, 4.366]], "O": [[9.725, 5.205, 8.688], [4.43, 6.921, 8.505], [7.321, 5.916, 8.095], [4.11, 7.518, 3.19], [7.216, 3.092, 7.303], [4.777, 1.298, 8.615], [8.432, 8.971, 7.21], [6.227, 1.469, 0.123], [2.651, 3.188, 7.281], [4.028, 6.809, 0.357], [10.527, 2.669, 3.661], [1.982, 9.995, 1.2], [2.77, 6.792, 5.507], [0.317, 2.71, 8.774], [2.185, 4.195, 4.408], [9.21, 5.597, 0.599], [8.046, 4.988, 5.306], [5.03, 4.548, 5.875], [1.898, 1.718, 2.461], [1.548, 7.43, 2.739], [5.986, 7.362, 6.078], [6.508, 8.766, 2.281], [6.226, 5.989, 3.391], [6.239, 4.34, 1.034], [6.63, 9.032, 8.941], [4.371, 9.519, 7.278], [4.326, 10.707, 2.251], [5.022, 2.967, 3.814], [7.99, 4.0, 2.792], [2.733, 4.861, 2.039], [2.155, 8.77, 9.411], [9.175, 1.688, 1.373], [8.088, 0.922, 8.56], [2.69, 4.587, 9.754], [7.938, 9.916, 0.523], [0.418, 8.694, 6.014], [5.074, 9.659, 4.761], [2.199, 9.921, 4.219], [8.167, 3.095, 10.134], [10.32, 8.671, 1.316], [2.434, 1.034, 9.884], [2.165, 0.125, 7.449], [9.842, 3.167, 6.365], [6.982, 6.902, 0.131], [9.598, 8.097, 9.505], [6.946, 0.902, 2.529], [1.47, 6.15, 8.17], [3.855, 2.706, 0.398], [7.913, 8.818, 4.383], [9.808, 10.396, 3.611], [10.253, 0.031, 9.807], [10.404, 5.824, 5.724], [1.972, 1.555, 5.287], [4.527, 1.344, 5.803], [0.108, 5.167, 2.976], [0.996, 6.312, 0.002], [8.835, 7.065, 2.687], [7.706, 2.238, 4.68], [4.609, 9.695, 10.542], [5.206, 3.991, 8.942], [10.029, 0.541, 6.216], [0.441, 3.396, 0.486], [7.075, 0.144, 6.076]], "Sn": [[8.508, 6.472, 9.623], [1.047, 6.921, 6.425], [6.356, 9.186, 6.941], [3.247, 10.541, 5.805], [6.544, 2.303, 9.009], [2.906, 9.013, 2.625], [6.04, 10.401, 1.076], [7.498, 5.808, 1.782], [9.836, 4.297, 4.639], [9.439, 9.482, 5.564], [0.649, 4.618, 9.542], [3.04, 0.996, 1.049], [2.693, 6.857, 9.611], [8.625, 9.091, 2.361], [6.534, 4.122, 4.406], [5.957, 7.92, 4.094], [10.641, 6.724, 1.661], [5.479, 5.621, 7.487], [9.925, 1.955, 10.267], [3.452, 2.782, 9.058], [8.539, 9.756, 9.231], [7.384, 2.654, 1.288], [3.46, 10.292, 8.908], [8.411, 1.661, 6.547], [2.696, 6.046, 3.684], [1.186, 3.548, 2.395], [3.478, 3.021, 5.416]], "Zn": [[8.631, 4.624, 7.207], [5.466, 7.853, 10.099], [0.638, 9.385, 10.566], [8.984, 1.436, 3.328], [0.927, 1.787, 7.024], [0.887, 0.714, 3.913]]}}, "structure_relaxed_by_dft": {"cubic_cell_side_angstrom": 10.744, "positions_angstrom": {"In": [[4.275, 4.744, 0.623], [5.939, 0.864, 4.355]], "O": [[9.728, 5.227, 8.674], [4.419, 6.918, 8.511], [7.309, 5.914, 8.102], [4.119, 7.506, 3.197], [7.188, 3.1, 7.294], [4.774, 1.296, 8.608], [8.431, 8.963, 7.214], [6.239, 1.468, 0.122], [2.661, 3.191, 7.276], [4.008, 6.82, 0.376], [10.527, 2.664, 3.659], [1.987, 9.984, 1.191], [2.779, 6.793, 5.506], [0.312, 2.719, 8.756], [2.186, 4.195, 4.412], [9.203, 5.591, 0.6], [8.033, 4.998, 5.304], [5.015, 4.553, 5.865], [1.894, 1.711, 2.443], [1.553, 7.412, 2.745], [5.979, 7.356, 6.084], [6.504, 8.755, 2.278], [6.218, 5.978, 3.392], [6.242, 4.328, 1.044], [6.617, 9.035, 8.941], [4.359, 9.511, 7.273], [4.336, 10.706, 2.265], [5.013, 2.958, 3.808], [8.007, 4.001, 2.798], [2.748, 4.849, 2.036], [2.152, 8.77, 9.405], [9.182, 1.673, 1.368], [8.06, 0.921, 8.542], [2.687, 4.58, 9.751], [7.931, 9.898, 0.517], [0.423, 8.689, 6.007], [5.078, 9.646, 4.762], [2.205, 9.898, 4.206], [8.176, 3.097, 10.124], [10.325, 8.674, 1.338], [2.415, 1.045, 9.878], [2.15, 0.123, 7.439], [9.827, 3.168, 6.353], [6.968, 6.895, 0.137], [9.59, 8.104, 9.519], [6.954, 0.898, 2.53], [1.485, 6.143, 8.156], [3.87, 2.697, 0.403], [7.917, 8.807, 4.381], [9.811, 10.39, 3.617], [10.246, 0.039, 9.792], [10.411, 5.809, 5.711], [1.976, 1.551, 5.269], [4.525, 1.335, 5.805], [0.104, 5.164, 2.971], [0.991, 6.313, 0.001], [8.826, 7.062, 2.685], [7.691, 2.241, 4.677], [4.595, 9.711, 10.545], [5.2, 3.997, 8.952], [10.017, 0.543, 6.228], [0.45, 3.398, 0.485], [7.072, 0.141, 6.067]], "Sn": [[8.501, 6.473, 9.622], [1.05, 6.912, 6.416], [6.345, 9.184, 6.938], [3.236, 10.529, 5.798], [6.536, 2.309, 9.008], [2.908, 8.991, 2.609], [6.04, 10.398, 1.077], [7.493, 5.803, 1.783], [9.814, 4.294, 4.621], [9.433, 9.482, 5.57], [0.652, 4.622, 9.526], [3.052, 0.988, 1.046], [2.683, 6.86, 9.616], [8.622, 9.092, 2.357], [6.526, 4.116, 4.406], [5.966, 7.913, 4.096], [10.637, 6.722, 1.664], [5.468, 5.625, 7.483], [9.941, 1.963, 10.266], [3.446, 2.779, 9.057], [8.53, 9.762, 9.22], [7.4, 2.652, 1.287], [3.448, 10.293, 8.9], [8.396, 1.669, 6.545], [2.715, 6.036, 3.681], [1.191, 3.547, 2.397], [3.474, 3.015, 5.415]], "Zn": [[8.625, 4.627, 7.205], [5.451, 7.851, 10.106], [0.62, 9.37, 10.551], [8.981, 1.434, 3.332], [0.911, 1.78, 7.007], [0.889, 0.703, 3.894]]}}, "run_times": ["r²SCAN response to a field in our DFT code, 4 runs (98 to 103 atoms): 29 to 31 s each on one H100."]}